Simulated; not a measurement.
{"formula": "Tl4Cu3F10", "space_group": "I4/mmm", "property": "relaxed structure and formation energy", "method": {"name": "r²SCAN", "program": "our DFT code", "known_error": "On oxides and halides in our tests, it missed measured formation enthalpies by 0.07 eV per atom and volumes by 1% on average. Its competing phases and elements may have used any of our builds. Put on one zero, their energies agreed within 0.13 meV per atom in nine of ten, but about one magnetic run in fifty ended in another state."}, "notes": ["A learned potential took the relaxation's first steps, and DFT finished it. No distortion of lower symmetry was looked for, except any that an order of spins or orbitals brings, so the crystal may be unstable against one.", "The values with spin–orbit coupling rest on a further run, with no atom moved and the spins started along c. All the others leave it out. In our tests on six compounds, our DFT code and VASP differed by 0.01 eV per atom on average in the coupling's effect on the formation energy.", "The hull is built from a list of measured and predicted phases of these elements, in the same method. Most of those were relaxed by a learned potential and then loosely by DFT, which in a few left the potential's cell as it was.", "In our tests the cohesive energies of 22 transition metals missed by 0.4 eV per atom on average, and a compound carries its elements' errors in proportion.", "Without spin–orbit coupling, which lowers free atoms of Tl, Pb, Bi and Po, the cohesive energy is too high.", "The states at the Fermi level are averaged over about 0.1 eV.", "A label such as Tl1 counts that element's sites, in the structure's order.", "The formation energy is relative to hcp Tl, fcc Cu and F₂ molecules.", "Our list of phases has no other structure of this formula, so none was compared.", "Without a U, r²SCAN can turn an insulating oxide or halide with moments into a metal.", "r²SCAN can give a metal moments that are too large, or that the real one lacks, and can choose the wrong order."], "caution": "Some of these results are doubtful; see the notes after them.", "structure": {"cell": {"a": 4.094, "c": 30.555}, "sites": [["Tl", "4e", 0, 0, 0.2979], ["Tl", "4e", 0, 0, 0.4317], ["Cu", "2a", 0, 0, 0], ["Cu", "4e", 0, 0, 0.1363], ["F", "4c", 0, 0.5, 0], ["F", "4e", 0, 0, 0.0735], ["F", "4e", 0, 0, 0.1985], ["F", "8g", 0, 0.5, 0.138]], "relaxed_in": "r²SCAN", "before_relaxation": {"source": "a calculated one from the Alexandria database", "space_group": "I4/mmm", "cell": {"a": 4.161, "c": 30.737}, "sites": [["Tl", "4e", 0, 0, 0.2976], ["Tl", "4e", 0, 0, 0.4324], ["Cu", "2a", 0, 0, 0], ["Cu", "4e", 0, 0, 0.1357], ["F", "4c", 0, 0.5, 0], ["F", "4e", 0, 0, 0.0706], ["F", "4e", 0, 0, 0.1999], ["F", "8g", 0, 0.5, 0.1371]]}}, "values": {"formation_energy_eV_per_atom": -1.887, "energy_above_hull_meV_per_atom": 23, "cohesive_energy_eV_per_atom": 3.58, "band_gap_eV": 0.0, "states_at_fermi_level_per_eV_per_atom": 0.13, "unenhanced_sommerfeld_coefficient_mJ_per_K2_per_mol_of_atoms": 0.31, "density_g_per_cm3": 7.77, "volume_Å3_per_atom": 15.06, "magnetic_order": "ferromagnetic", "kind_of_order_is_decided_in_this_method": false, "net_moment_μB_per_formula_unit": 3.0, "formation_energy_with_spin_orbit_eV_per_atom": -1.841, "band_gap_with_spin_orbit_eV": 0.0, "states_at_fermi_level_with_spin_orbit_per_eV_per_atom": 0.13, "dimensions_of_bonding": 3, "is_polar": false, "nearest_neighbours_Å": {"Cu–F": 1.9, "Tl–F": 2.83}, "neighbours": {"Tl1": "9 F (4 at 2.83, 4 at 2.90 and 1 at 3.04 Å)", "Tl2": "12 F (4 at 2.90, 4 at 2.92 and 4 at 2.95 Å) [TlF₁₂ cuboctahedron]", "Cu1": "6 F (4 at 2.05 and 2 at 2.25 Å) [CuF₆ octahedron]", "Cu2": "6 F (1 at 1.90, 1 at 1.92 and 4 at 2.05 Å) [CuF₆ octahedron]", "F1 and F4": "2 Cu at 2.05 Å (177 to 180° apart) and 4 Tl at 2.83 to 2.95 Å", "F2": "2 Cu at 1.92 and 2.25 Å (180° apart) and 4 Tl at 2.90 Å", "F3": "1 Cu at 1.90 Å and 5 Tl (4 at 2.90 and 1 at 3.04 Å)"}, "shortest_distances_of_other_pairs_Å": {"Tl–Cu": 3.53}, "lowest_mixture_of_other_formulas": [{"formula": "TlCuF3", "space_group": "I4/mcm", "share_of_atoms": 0.588, "formation_energy_eV_per_atom": -1.91, "structure_is_from": "our own calculations"}, {"formula": "Tl2CuF4", "space_group": "Cmce", "share_of_atoms": 0.412, "formation_energy_eV_per_atom": -1.911, "structure_is_from": "our own calculations"}], "energy_above_that_mixture_meV_per_atom": 23}, "notes_on_the_results": {"notes": ["Through its 9 F, Tl1 shares faces with 5 Tl and 4 Cu, edges with 4 Tl, and corners with 8 Tl and 1 Cu. Through its 12 F, Tl2 shares faces with 6 Tl and 8 Cu, and corners with 12 Tl. Through its 6 F, Cu1 shares faces with 8 Tl, and corners with 6 Cu (Cu–F–Cu 180°). Through its 6 F, Cu2 shares faces with 8 Tl, and corners with 1 Tl and 5 Cu (Cu–F–Cu 177 to 180°).", "The magnetic order is undecided, since the lowest states are too close to rank with confidence.", "The Cu ions lie on a symmetry axis and, by a rough count from the net moment, may have their d level partly filled, and no run started from a Jahn–Teller distortion that alternates from ion to ion. So r²SCAN could have missed a gap that needs such a distortion, or an order of the orbitals or charges.", "Its electrons could fill whole bands, but these overlap the next by at least 1.12 eV."]}, "run_times": {"relaxation_and_ground_state": ["The learned potential PET-MAD, first guess at the structure, which DFT may not use (17 atoms): 8 s on 4 vCPUs (AMD EPYC).", "Our DFT code, r²SCAN single point, 5 runs (17 atoms): from 21 s (128 k-points, light settings) to 75 s (128 k-points, spin-polarised, light settings) on 4 vCPUs (Intel Xeon), summing to 3.1 min.", "Our DFT code, r²SCAN single point, 10 runs (spin-polarised, light settings): from 11 s (34 atoms, 100 k-points) to 74 s (68 atoms, 128 k-points) on 16 vCPUs, summing to 4.0 min.", "Our DFT code, r²SCAN relaxation, 7 runs (spin-polarised): from 15 s (17 atoms, 243 k-points, 8 steps) to 5.5 min (68 atoms, 144 k-points, 5 steps) on 16 vCPUs, summing to 9.4 min.", "Our DFT code, r²SCAN single point with band energies, 3 runs (17 atoms, 576 k-points, spin-polarised): from 21 s to 33 s (both of those: bands at 22 k-points) on 16 vCPUs, summing to 77 s.", "Our DFT code, r²SCAN single point with density of states (17 atoms, 81 k-points, 648-point k-mesh for the density of states, spin-polarised): 26 s on 16 vCPUs (Intel Xeon).", "Our DFT code, r²SCAN+SOC single point with density of states (17 atoms, 81 k-points, 648-point k-mesh for the density of states): 64 s on 16 vCPUs (Intel Xeon).", "Together these used 4.6 vCPU-hours."]}}